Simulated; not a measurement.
{"formula": "Li3NbO4", "space_group": "P2/c", "property": "point defect", "of": {"defect": "Nb on Li's site", "site": ["Li", "2e", 0, 0.0884, 0.25]}, "method": {"name": "HSE06 supercell at one k-point, with the atoms held where r²SCAN left them after a search in PBEsol, and corrected for its size", "program": "VASP 6.6.1, with our DFT code for the band gap and the permittivities, and pydefect 0.10.1 for the correction"}, "notes": ["Where Nb has a partly filled d or f shell, its levels are less sure, since its structures and spins come from semilocal functionals, and a hybrid too can misplace such a shell.", "Each charge's spin was chosen at a k-point that splits degenerate levels, and in PBEsol unless another came close there, so a higher one may be the true one. Only the nearest neighbours are listed, so longer bonds may be left out.", "The remaining notes are on the crystal's structure and ground state.", "In a wide-gap oxide of Ti, V, Nb, Ta, Mo or W, the gap in r²SCAN is typically 0 to 15% below the measured edge of absorption, by our tests."], "caution": "Some of these results are doubtful; see the notes after them.", "values": {"host_band_gap_eV": 5.48, "stable_charges": [4, 3, 2, 1, 0, -1, -2, -4], "transition_levels": [{"charges": "+4/+3", "above_valence_band_eV": 3.22, "below_conduction_band_eV": 2.26}, {"charges": "+3/+2", "above_valence_band_eV": 3.24, "below_conduction_band_eV": 2.24}, {"charges": "+2/+1", "above_valence_band_eV": 3.73, "below_conduction_band_eV": 1.74}, {"charges": "+1/0", "above_valence_band_eV": 3.97, "below_conduction_band_eV": 1.51}, {"charges": "0/-1", "above_valence_band_eV": 4.35, "below_conduction_band_eV": 1.13}, {"charges": "-1/-2", "above_valence_band_eV": 4.75, "below_conduction_band_eV": 0.73}, {"charges": "-2/-4", "above_valence_band_eV": 4.87, "below_conduction_band_eV": 0.61}]}, "structure": {"cell": {"a": 5.11, "b": 6.009, "c": 5.109, "beta": 108.78}, "sites": [["Li", "2e", 0, 0.0884, 0.25], ["Li", "2e", 0, 0.6283, 0.25], ["Li", "2f", 0.5, 0.8713, 0.25], ["Nb", "2f", 0.5, 0.3416, 0.25], ["O", "4g", 0.257, 0.136, 0.0172], ["O", "4g", 0.2749, 0.3901, 0.4976]], "relaxed_in": "r²SCAN", "starting_structure": "a calculated one from the Open Quantum Materials Database"}, "ground_state": {"method": "r²SCAN", "program": "our DFT code", "energy_above_hull_meV_per_atom": 6, "magnetic_order": "none"}, "notes_on_the_results": {"notes": ["Charges from +4 to −4 were calculated, in a supercell of 96 atoms whose images lie 9.8 Å apart. There, at one mean-value k-point, away from Γ, VASP relaxed 36 defect structures with PBEsol, and then, with r²SCAN, the best at each charge that the defect held. A relaxation stops, often at its first step in the second functional, once it is predicted to gain under 4 meV more in the first or 8 meV in the second, and that gain is counted. One that runs out of steps may have up to 50 meV left. The size correction (after Kumagai and Oba) uses a static permittivity of 15 to 29 by axis. Of three sites it is on the one that is lowest at a charge of +4, by 0.21 and 0.62 eV in PBEsol. Its other charges were started only there, and on another site its levels may differ.", "VASP then ran HSE06 on nine of the defect's structures and on the perfect cell, with the atoms held. Those are the states that were stable in r²SCAN or might become so, with any other spin that lay lowest in PBEsol but that neither of the two could hold, and the hybrid hasn't tested any other charge. The valence-band top is the perfect cell's highest level, moved by r²SCAN's step from its k-point to the true top, and the gap of 5.5 eV is HSE06's by our DFT code.", "As the Fermi level rises through the gap, the defect's charge goes from +4 to +3, then +2, then +1, then 0, then −1, then −2, then −4. (+4/+3) lies 3.22 eV above the valence-band top and 2.26 eV below the conduction-band bottom. (+3/+2) lies 3.24 eV above the valence-band top and 2.24 eV below the conduction-band bottom. (+2/+1) lies 3.73 eV above the valence-band top and 1.74 eV below the conduction-band bottom. (+1/0) lies 3.97 eV above the valence-band top and 1.51 eV below the conduction-band bottom. (0/−1) lies 4.35 eV above the valence-band top and 1.13 eV below the conduction-band bottom. (−1/−2) lies 4.75 eV above the valence-band top and 0.73 eV below the conduction-band bottom. (−2/−4) lies 4.87 eV above the valence-band top and 0.61 eV below the conduction-band bottom. It takes more than one electron at once (negative U), and there the charge −3 lies 0.23 eV higher.", "Counting from the valence-band top, the study from r²SCAN's energies, in the same gap, has (+4/+3) at 3.29 eV; (+3/+2) at 3.30 eV; (+2/+1) at 3.76 eV; (+1/0) at 3.93 eV; (0/−1) at 4.28 eV; (−1/−2) at 4.74 eV; (−2/−4) at 4.85 eV. Not all of that study's levels are settled.", "At a charge of +4, it has 6 O at 1.98 to 2.10 Å, where Li had 6 O at 2.06 to 2.39 Å. At a charge of +3, with one unpaired electron and 62% of the atoms' spin on one Nb, it has 6 O at 1.99 to 2.12 Å, where Li had 6 O at 2.06 to 2.39 Å. At a charge of +2, it has 6 O at 2.00 to 2.17 Å, where Li had 6 O at 2.06 to 2.39 Å, and lies 0.3 Å off the site. At a charge of +1, with one unpaired electron and 76% of the atoms' spin on one Nb, it has 6 O at 2.04 to 2.20 Å, where Li had 6 O at 2.06 to 2.39 Å, and lies 0.3 Å off the site. At a charge of 0, it has 6 O at 2.10 to 2.17 Å, where Li had 6 O at 2.06 to 2.39 Å, and lies 0.3 Å off the site.", "At a charge of +3, HSE06 leaves a force of 0.8 eV/Å, net of any in the perfect cell, on an atom, so that state might gain up to some tenths of an eV by relaxing.", "The charge +3 is stable by only 0.01 eV, which is within this method's error, so it may not be stable at all. In the study in r²SCAN, the last electron at a charge of −2 and −4 is bound hardly more deeply, if at all, than one that traps itself in the perfect crystal, which gains 0.81 eV with its self-interaction avoided. So it may belong or pass to the host, and those charges may not be stable. In such a compound of Nb, HSE06's gap may be too wide as well as too narrow, and the levels' depths err with it.", "The remaining notes are on the crystal's structure and ground state.", "The crystal lies 6 meV per atom above another structure of this formula, a measured one (COD 2009724) in space group I-43m."], "on_the_method": {"known_error": "This sort of defect wasn't checked systematically, but donors' levels deeper than 0.1 eV were 0.3 eV from measured ones on average, and anion vacancies' 0.5 eV."}}, "run_times": {"this_property": ["Our DFT code, r²SCAN single point (16 atoms, 60 k-points): 5 s on 4 vCPUs (Intel Xeon).", "Our DFT code, HSE06 single point with band energies (16 atoms, 45 k-points, bands at 6 k-points): 29 s on 16 vCPUs (AMD EPYC).", "Our DFT code, r²SCAN single point with band energies (16 atoms, 144 k-points, bands at 4 k-points): 9 s on 4 vCPUs (Intel Xeon).", "Our DFT code, r²SCAN DFPT Γ-point phonons, permittivity and Born charges with their ground state (16 atoms, 60 k-points, further k-points of its own for the field's response): 24 s on 16 vCPUs (AMD EPYC).", "pydefect, finite-size charge corrections, 47 runs: 2 to 4 s each on 4 vCPUs, summing to 2.1 min.", "Its runs, timed or not, include those on the perfect crystal, and the semilocal search for the defect's structures."]}}